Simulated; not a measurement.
{"fragment": "Al(CH3)2Cl", "formula": "AlC2H6Cl", "covered_by": "Me-amd*, 4 in the cell, or 2.5 a nm²", "abbreviations": {"Me-amd": "N,N'-dimethylacetamidinate, C4H9N2"}, "face": "RuAl(100)", "about": "Part of a network of reactions for the thermal atomic layer deposition of RuAl on itself. The slab was cut from the crystal at rev-vdW-DF2's lattice (a = 2.993 Å), and is 8.8 Å thick, with its lowest 57% of atoms held and Al outermost. In rev-vdW-DF2 it had the lowest surface energy of 8 endings of 5 low-index faces that aren't polar, each in its smallest cell, at chemical potentials midway between those of the film's equilibria with its two neighbouring solids. In rev-vdW-DF2's tests of this slab with Cl, CO and an adatom, a finer k-mesh than the energies' moved an energy of adsorption by up to 0.02 eV (0.9%), a wider cell (where the site was the same) by 0.02 eV (0.9%), and more held layers by 0.02 eV (1.2%), where the percentages are of those energies' mean size.", "method": "Plane-wave PAW DFT in our DFT code. rev-vdW-DF2 made the structures and vibrations, from starts that learned potentials proposed, and r²SCAN+rVV10, optB88-vdW and RPBE are single points on those structures. optB88-vdW is close kin to rev-vdW-DF2, so their agreement shows little. RPBE has no dispersion, so it binds large fragments too weakly, to the slab and to each other. A star marks what is adsorbed. Energies are electronic, with no zero-point energy unless they say so. PET-MAD ran with D3 dispersion. The slab is Al72Ru54, with its lowest 72 atoms held, in a cell of 1.61 nm² by 30 Å, with a dipole correction. Its k-mesh is 2×2 shifted for structures and 3×3 for energies, which are extrapolated from a Gaussian smearing of 0.2 eV. Each energy had a search for lower electronic states. rev-vdW-DF2's also tested for a magnet, and the other methods have spin only where it found one. In a bond or a structure the slab's atoms are marked (s) and the layer's (l), and z is from the slab's highest atom under the layer alone. Atoms count as bonded within 1.22 times the sum of their covalent radii plus 0.1 Å, and hollows of different stacking aren't told apart. Wavenumbers are with the slab held still, so by the reduced mass the stretch of a bond to one of its atoms is too low, by up to about half where that atom is much the lighter. The layer is held still too, so the stretch of a heavy atom's bond to one of its light atoms can be several times too low. The layer's copies are spectators, and whatever the equation names is added to them. Every structure has that same count, which stay whole on the slab but are arranged anew, and its energy is taken against the layer alone, as its own search arranged it, which needn't be the lowest way. What is added can squeeze the spectators into the rest of a small cell, which can cost more than on a wide face at this coverage. Only a metal atom that is added, bare or in a complex, may bond to spectators, and not if one of its ligands is their like. Any other bond to one counts as another species, and so as another step. Whether such a layer would form, or last at a process's temperature, isn't tested here.", "the_layer_alone_in_rev-vdW-DF2": {"copies_by_their_bonds": {"N to 1 Al (×2)": 4}}, "known_errors": ["Against 9 binding energies of H, O and small molecules on Ru, Rh and Ir, derived from measurements, the mean absolute error was 0.33 eV (29% of the mean size) in rev-vdW-DF2, 0.49 (43%) in r²SCAN+rVV10, 0.33 (29%) in optB88-vdW and 0.29 (25%) in RPBE. In rev-vdW-DF2, all of them were too strong. RPBE's error is mostly that of NH₃ and two alkanes, which it binds too weakly or not at all. In rev-vdW-DF2, 7 differences between them of over 0.2 eV (0.61 on average) were 25% off, and 100% had the right sign. So rev-vdW-DF2 missed our pass mark (0.2 eV and 25%, with differences under 50% off and 85% right in sign). Trends between faces are barely tested. No measured case had a halogen, a precursor or a large ligand, or was on Mo or a compound.", "In all 26 whole reactions that were checked against tabulated enthalpies (of metal halides, carbonyls and RuO₄), all four methods put the way from the gaseous precursor to the film too far uphill, by a mean 1.6 to 1.9 eV a molecule (47% to 57% of the mean size). Their spread doesn't show this error, and how it's shared among the steps is unknown.", "That check is of clean faces. Among spectators only two values were checked, water's binding among O on Ru and CO's barrier to burning among O on Rh (with 0.44 of a layer, against the measured 0.5), and the mean absolute error was 0.18 eV (20% of the mean size) in rev-vdW-DF2, 0.33 (37%) in r²SCAN+rVV10, 0.18 (21%) in optB88-vdW and 0.27 (30%) in RPBE. These are too few for a pass.", "A lower arrangement may exist. A fragment that is no step's reactant has seldom had such a start.", "Of 161 random states and tops on covered faces, a search twice as long from another seed found one lower by over 0.1 eV for 29 (18%), by 1.12 eV at most, and only a higher one for 25. It found one for 1 of the 2 that had none.", "In 14 random cases with no spin in the narrower cells, VASP's r²SCAN+rVV10 gave the saddles' heights over their two ends within 0.008 eV of this program's on average (1.0% of their mean size), and 0.04 eV at worst."], "search": "The learned potential PET-MAD relaxed 56 starts, and then 32 changes to the lowest. The starts brought the free molecule down onto the layer or into a hole in it, or took its poses from the clean face, so a lower form may lie behind a barrier. Another learned potential relaxed the lowest again. DFT relaxed 5 of the proposed structures.", "reaction": "Al(CH3)2Cl(g) → Al(CH3)2Cl*", "its_energy_eV": {"covered": {"rev-vdW-DF2": -1.41, "r²SCAN+rVV10": -1.66, "optB88-vdW": -1.5, "RPBE": 0.64, "range": "2.30 eV, 177% of their mean size (0.25 eV without RPBE)", "signs": "differ, but only by RPBE's"}, "clean": {"rev-vdW-DF2": -1.77, "r²SCAN+rVV10": -1.95, "optB88-vdW": -1.79, "RPBE": -0.88}}, "rise_from_the_clean_face_eV": {"rev-vdW-DF2": 0.37, "r²SCAN+rVV10": 0.29, "optB88-vdW": 0.29, "RPBE": 1.52, "range": "1.23 eV, 199% of their mean size (0.08 eV without RPBE)", "signs": "agree"}, "in_rev-vdW-DF2": {"bonded": "Al to 4 Al and 1 Ru; C to 1 Al; Cl to 1 Al", "bonded_on_the_clean_face": "Al to 4 Al and 1 Ru; C to 1 Al; Cl to 1 Al", "bonds_to_the_slab_Å": {"Al1–Ru(s)": [2.57], "Al1–Al(s)": [2.6, 2.84, 2.86, 3.04], "C6–Al(s)": [2.28], "Cl10–Al(s)": [2.42]}, "own_bonds_Å": {"Al1–C2": 1.99, "Al1–C6": 2.12, "Al1–Cl10": 2.38}, "bader_charge_e": -0.42, "bader_charges_e": {"Al1": 2.06, "C2": -0.66, "C6": -0.84, "Cl10": -0.88}, "work_function_eV": {"the_layer_alone": 2.05, "with_it": 2.38}, "wavenumbers_cm-1": "85 128 144 160 173 182 204 215 242 251 284 316 454 574 590 628 649 680 1158 1190 1382 1391 1402 1405 2910 2915 2977 2984 2992 3021", "to_the_nearest_spectators_Å": ["H7–H(l) 2.08", "Cl10–H(l) 2.46", "Cl10–H(l) 2.61"], "structure_Å": "Al1 0.00 0.00 1.56; C2 -0.77 0.97 3.12; H3 -1.83 0.71 3.28; H4 -0.70 2.07 3.08; H5 -0.21 0.63 4.01; C6 2.00 0.11 2.24; H7 3.03 -0.13 1.91; H8 1.82 -0.58 3.08; H9 2.05 1.14 2.62; Cl10 -0.54 -2.18 2.35; Ru(s) -0.22 -0.04 -1.00; Al(s) -0.27 2.24 -0.19; Al(s) 2.06 -0.06 -0.04; Al(s) -2.49 -0.04 -0.19; Al(s) -0.29 -2.32 -0.06; H(l) 4.60 0.09 3.25; H(l) 1.68 -2.79 3.21; H(l) -2.99 -2.17 3.25"}, "notes": ["Some of the clean face's values are from a cell of another width."], "run_times": ["a search for a fragment's layers with the learned potential PET-MAD (246 atoms): 6,100 s on 16 vCPUs (AMD EPYC).", "anneals by molecular dynamics, and relaxations with a learned potential, and not DFT (186 atoms): 142 s on one shared H100.", "relaxations with a learned potential, and not DFT, 2 runs (186 to 196 atoms): 2 s each on one shared H100.", "rev-vdW-DF2 relaxation of a slab in our DFT code, 9 runs (186 to 196 atoms): 381 to 627 s each on 16 vCPUs (AMD EPYC).", "rev-vdW-DF2 single point on a slab in our DFT code, with a search for lower electronic states, 6 runs (186 to 196 atoms): 67 to 523 s each on 16 vCPUs (AMD EPYC, Intel Xeon).", "a search for a fragment's poses with the learned potential PET-MAD (136 atoms): 870 s on 16 vCPUs (AMD EPYC).", "a search for a fragment's poses among spectators with the learned potential PET-MAD (196 atoms): 3,508 s on 16 vCPUs (Intel Xeon).", "r²SCAN+rVV10 single point on a slab in our DFT code, with a search for lower electronic states, 4 runs (186 to 196 atoms): 220 to 1,152 s each on 16 vCPUs (AMD EPYC, Intel Xeon).", "optB88-vdW single point on a slab in our DFT code, with a search for lower electronic states, 4 runs (186 to 196 atoms): 87 to 398 s each on 16 vCPUs (AMD EPYC, Intel Xeon).", "RPBE single point on a slab in our DFT code, with a search for lower electronic states, 4 runs (186 to 196 atoms): 69 to 143 s each on 16 vCPUs (AMD EPYC, Intel Xeon).", "rev-vdW-DF2 force constants of an adsorbate by finite differences in our DFT code, 2 runs (196 atoms): 1,024 to 1,447 s each on 16 vCPUs (AMD EPYC, Intel Xeon).", "rev-vdW-DF2 relaxation with a molecule's height held in our DFT code, with the learned potential PET-MAD choosing the steps, 2 runs (196 atoms): 665 to 705 s each on 16 vCPUs (AMD EPYC)."]}